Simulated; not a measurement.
{"formula": "Sr2ScWO6", "space_group": "R-3", "property": "phonon spectrum", "method": {"name": "harmonic phonons by finite displacements in r²SCAN+U", "program": "Our DFT code for the forces and phonopy 4.13 for the interpolation, with our own scripts for the force constants and sums", "known_error": "In our tests of r²SCAN, 11 of 136 crystals with a measured structure had an imaginary mode, and in 7 crystals whose lowest mode was at 20i to 73i cm⁻¹, VASP's lay within 9 cm⁻¹ of it."}, "notes": ["The force constants are from frozen waves at 8 distinct wavevectors, on a superlattice that is at least 11 Å across.", "Its magnetic state has less symmetry than its space group, as has any distortion that comes with it, which can split modes, and where it makes two kinds of one named point, the softer is listed.", "The LO–TO splitting is from Born charges and ε∞ found by perturbation theory in our DFT code with PBEsol+U, on the crystal as relaxed in PBEsol+U, with a U of 6.2 eV on W, so the longitudinal modes and the highest frequency are less sure than the rest.", "The zone's boundary is listed only where a wave doubles the cell.", "The dispersion's lines are in the reciprocal axes of the conventional cell, and run from Γ up to the wave that doubles the primitive cell. A point with * is interpolated, which is least sure for the lowest branches, and can make a real mode imaginary. At ζ = 0 the longitudinal modes have their shift for that direction. The moments make some equivalent directions unlike. Each line is only one of those, and its indices don't say which.", "A negative frequency is an imaginary one.", "Wavevectors q are in the reciprocal axes of the conventional cell.", "The values leave out spin–orbit coupling.", "The remaining notes are on the crystal's structure and ground state.", "The gap in r²SCAN+U may be too narrow, but a U on Mo or W can also open a gap in a crystal that is really a metal.", "The magnetic orders were compared without spin–orbit coupling, which is strong on W, and can change which is lowest.", "r²SCAN+U can choose the wrong magnetic order, or give one to a crystal that really has none.", "A U can give moments to a compound with one d electron that really has none, as it does the metal SrVO₃, and VO₂, whose ions really pair.", "With a U, an order of the d orbitals can distort a crystal far more than it really does."], "caution": "Some of these results are doubtful; see the notes after them.", "values": {"has_imaginary_modes": true, "most_imaginary_frequency_cm-1": -236, "most_imaginary_at": "q = (0, 1/2, 1)", "highest_frequency_cm-1": 825, "optical_frequencies_at_gamma_cm-1": [62, 62, 110, 117, 144, 144, 151, 151, 210, 238, 238, 246, 288, 288, 299, 331, 344, 345, 380, 402, 406, 442, 444, 534, 576, 576, 825], "frequencies_at_zone_boundary_cm-1": {"q = (0, 1/2, 1)": [-236, 74, 90, 96, 99, 117, 122, 128, 131, 139, 151, 233, 244, 245, 268, 279, 282, 294, 308, 321, 359, 379, 402, 445, 460, 539, 554, 566, 702, 790], "q = (1/2, 0, 1/2)": [-236, 74, 78, 96, 100, 113, 116, 135, 139, 160, 164, 179, 212, 226, 242, 248, 298, 306, 318, 332, 368, 376, 418, 432, 440, 473, 536, 567, 767, 794], "q = (0, 0, 3/2)": [-222, -87, 95, 95, 96, 107, 135, 153, 167, 167, 170, 187, 196, 240, 273, 289, 294, 294, 327, 330, 347, 347, 391, 438, 455, 465, 565, 565, 758, 789]}, "dispersion_cm-1": {"(ζ, 0, 0)": {"ζ = 0": [0, 0, 0, 62, 62, 110, 117, 144, 151, 151, 153, 210, 238, 246, 252, 288, 299, 330, 333, 345, 380, 402, 406, 440, 442, 444, 534, 576, 736, 825], "ζ = 3/4*": [-118, 75, 93, 101, 106, 111, 126, 142, 154, 162, 163, 189, 231, 250, 263, 287, 292, 311, 319, 327, 333, 386, 395, 436, 442, 470, 545, 569, 753, 802], "ζ = 3/2": [-229, 74, 90, 96, 99, 116, 122, 128, 131, 139, 150, 233, 244, 245, 268, 279, 282, 294, 308, 320, 360, 380, 402, 445, 460, 539, 555, 566, 701, 789]}, "(ζ, ζ, 0)": {"ζ = 0": [0, 0, 0, 62, 62, 110, 117, 144, 151, 151, 152, 210, 238, 246, 252, 288, 299, 330, 333, 345, 380, 402, 406, 439, 442, 444, 534, 576, 745, 825], "ζ = 1/3*": [-184, 84, 94, 95, 100, 104, 114, 133, 146, 169, 185, 201, 226, 247, 257, 272, 292, 298, 314, 343, 350, 376, 392, 445, 458, 469, 541, 580, 749, 786], "ζ = 1/2": [-236, 74, 90, 96, 99, 117, 122, 128, 131, 139, 151, 233, 244, 245, 268, 279, 282, 294, 308, 321, 359, 379, 402, 445, 460, 539, 554, 566, 702, 790]}, "(0, 0, ζ)": {"ζ = 0": [0, 0, 0, 62, 62, 117, 142, 144, 144, 151, 151, 210, 238, 238, 287, 288, 298, 320, 344, 345, 380, 402, 406, 408, 442, 444, 576, 576, 717, 825], "ζ = 3/4*": [-84, 20, 96, 99, 103, 109, 131, 145, 148, 156, 158, 174, 203, 222, 279, 280, 288, 307, 329, 332, 378, 384, 384, 426, 449, 458, 572, 573, 731, 813], "ζ = 3/2": [-222, -87, 95, 95, 96, 107, 135, 153, 167, 167, 170, 187, 196, 240, 273, 289, 294, 294, 327, 330, 347, 347, 391, 438, 455, 465, 565, 565, 758, 789]}}, "density_of_states": {"bin_width_cm-1": 50, "percent_of_modes": [1, 9, 17, 9, 8, 11, 10, 7, 7, 5, 3, 4, 0, 0, 2, 4, 1], "percent_imaginary": 3.1}, "mean_frequency_cm-1": null, "zero_point_energy_meV_per_atom": null, "vibrational_entropy_J_per_K_mol_atoms": null, "isochoric_heat_capacity_J_per_K_mol_atoms": null}, "structure": {"cell": {"a": 5.735, "c": 13.625}, "sites": [["Sr", "6c", 0, 0, 0.251], ["Sc", "3a", 0, 0, 0], ["W", "3b", 0, 0, 0.5], ["O", "18f", 0.0079, 0.4502, 0.2467]], "relaxed_in": "r²SCAN+U (U = 3 eV on W)", "starting_structure": "a calculated one, made by putting other elements into a structure from the Materials Project or the Crystallography Open Database and relaxing it with the learned potential PET-OMat"}, "ground_state": {"method": "r²SCAN+U", "program": "our DFT code", "energy_above_hull_meV_per_atom": 0, "magnetic_order": "antiferromagnetic"}, "notes_on_the_results": {"notes": ["There are imaginary modes at 6 of the 8 wavevectors that were calculated. The lowest calculated mode is 236i cm⁻¹ at q = (0, 1/2, 1). It has 97% of its kinetic energy on O. O moves furthest. So the crystal would distort at 0 K, unless zero-point motion prevents it. Heat can make such a structure stable, which harmonic phonons can't show.", "The optical frequencies at Γ are without the shift of the longitudinal modes, which takes none above the highest.", "The sums over the modes don't count as values, since they need every mode to be real. With every imaginary mode, which is 3.1% of all, taken as a real one of the same size, the sums over the zone give a mean frequency of 296 cm⁻¹, a zero-point energy of 55.1 meV per atom, and at 298 K an entropy of 24.0 and a heat capacity of 20.5 J/(K·mol of atoms). The lowest gap in the spectrum runs from 597 to 701 cm⁻¹.", "The forces are those of its calculated antiferromagnetic order at 0 K.", "Its d or f orbitals are ordered, and how its modes split depends on which of their states the search found.", "The remaining notes are on the crystal's structure and ground state.", "The crystal's relaxation began in space group I4/m with 10 atoms in the primitive cell, and didn't keep that symmetry.", "The lowest calculated mixture of competing phases rests on the fitted energy of W, with which that metal's compounds are usually off by 0.1 eV for each of its atoms, and seldom by over 0.3. Alloys and other metal-rich compounds of W are left out in r²SCAN+U, and one of them might lower the mixture."]}, "run_times": {"this_property": ["Our DFT code, r²SCAN+U single point, 151 runs (spin-polarised): from 52 s (20 atoms, 240 k-points) to 5.0 min (40 atoms, 120 k-points) on 16 vCPUs (AMD EPYC), summing to 7.6 h.", "Our DFT code, PBEsol+U single point, 4 runs (20 atoms, spin-polarised): from 12 s (24 k-points, light settings) to 27 s (32 k-points) on 4 vCPUs (AMD EPYC), summing to 85 s.", "Our DFT code, PBEsol+U search for the lowest filling of the orbitals, 2 runs (20 atoms, 12 k-points, spin-polarised, light settings): 14 to 56 s each on 4 vCPUs (AMD EPYC).", "Our DFT code, PBEsol+U relaxation, 3 runs (20 atoms, spin-polarised): from 19 s (32 k-points, 3 steps) to 65 s (32 k-points, 24 steps) on 16 vCPUs (AMD EPYC), summing to 2.0 min.", "Our DFT code, PBEsol+U single point with band energies, 3 runs (20 atoms, 168 k-points, spin-polarised): from 28 s (bands at 15 k-points) to 48 s (bands at 154 k-points) on 16 vCPUs (AMD EPYC), summing to 2.0 min.", "Our DFT code, PBEsol+U DFPT permittivity and Born charges with their ground state (20 atoms, 108 k-points, further k-points of its own for the field's response, spin-polarised): 3.4 min on 16 vCPUs (AMD EPYC).", "phonopy, phonon spectrum and thermal properties from given force constants (10 atoms): 4 s on 4 vCPUs (Intel Xeon).", "phonopy, phonon density of states from given force constants (10 atoms): 2 s on 4 vCPUs (Intel Xeon).", "phonopy, phonon dispersion from given force constants (10 atoms): 1 s on 4 vCPUs (Intel Xeon).", "Together these used 123 vCPU-hours."]}}